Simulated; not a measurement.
{"material": "amorphous SiO₂/largely crystalline HfO₂ with an oxide layer of 50% Sn and 50% Zr", "family": "dipole layers between amorphous silica and largely crystalline hafnia", "design": {"dopant": "Zr", "codopant": "Sn", "share": 50}, "added_cations_1e14_per_cm2": {"Sn": 3.63, "Zr": 3.63}, "method": "Learned potentials made this structure. NEP89 quenched the two films, and PET-MAD relaxed them, and then, with every mass set to 25 u, melted the middle of the stack at 5000 K, held it at 3200 K for 4.5 ps, cooled it to 1400 K in 9 ps and then to 100 K, and relaxed it. r²SCAN at 500 eV (PAW, Γ point, dipole correction) then relaxed it for up to 12 steps, towards 0.12 eV/Å. Atoms tagged 0 stayed where the potentials put them, and those tagged 2 moved as one body. The undoped stacks' and crystalline oxides' values were calculated beforehand in the DFT code, with the same PAW files. A threshold shift is the vacuum step of a blank, which is the same stack with a layer of HfO₂, less this stack's.", "check_against_measurements": "This method missed its check: for six elements, differences between mean shifts were 0.32 V off, where 0.25 was allowed and predicting no change gives 0.44. That supports a large change's direction, and not its size. The other quantities are unchecked. No measured shift was compared for Sn. No measured shift was compared for Zr.", "limits": "There is no silicon channel, gate metal or fixed charge, and the layer was put at the interface by hand. The potentials have no explicit long-range electrostatics. PET-MAD's energies favour large dipoles more than r²SCAN's do, so it probably exaggerates differences between layers. The slab's free faces can set its gap. The melt's height is fixed by an assumed volume for each oxide, which the added thickness mostly repeats.", "note": "This is one small glass. Its step scatters from glass to glass by 0.6 to 1.2 V, depending on the layer, so only the mean of many is a prediction. A state's shares are as the DFT code divides it among the atoms, and another division would give other shares.", "zero_of_the_shifts": "The blank only adds HfO₂ to HfO₂, which should shift nothing, yet its vacuum step lies 0.26 ± 0.05 V from that of the stack with no layer, for an unknown cause. So the zero of these shifts is unsure by about that much, and those from the blank were mostly more negative than the measured ones. This layer's mean shift is negative from the blank and positive from the stack with no layer, so the calculation doesn't show which way it moves a threshold.", "threshold_shift_of_all_cells_V": {"mean": -0.092, "standard_error": 0.066, "cells": 121, "mean_from_the_stack_with_no_layer": 0.193}, "r2SCAN": {"vacuum_step_hafnia_less_silica_eV": -1.394, "slab_gap_eV": 3.11, "highest_filled_state_shares": {"O": 0.95, "Si": 0.01, "Hf": 0.03, "Sn": 0.0, "Zr": 0.01}, "lowest_empty_state_shares": {"O": 0.52, "Si": 0.05, "Hf": 0.02, "Sn": 0.42, "Zr": 0.0}, "threshold_shift_V": -0.308, "largest_force_left_eV_per_angstrom": 0.059, "dopants": {"Sn": {"effective_coordination_number": 4.65, "oxygen_bond_angstrom": 1.984, "share_of_its_oxygens_on_Si": 0.63, "share_of_its_oxygens_on_Hf": 0.42}, "Zr": {"effective_coordination_number": 4.85, "oxygen_bond_angstrom": 2.043, "share_of_its_oxygens_on_Si": 0.32, "share_of_its_oxygens_on_Hf": 0.68}}, "Si_O_Si_bridges": 38, "oxygens_on_one_Si": 20, "O_O_bonds": 0}, "structure_from_the_learned_potentials": {"cell_angstrom": [10.5, 10.5, 29.0], "elements": "O O O O O Si Si Si Si O Si Si O O O O O O O O Si Si O O Si Si O O O O Si O O Si Si O O Si O O Si Si Si Si O Si O O O O O O Si Si O O O Si O O O O O Si O O O O O Si O O Hf O Hf Hf Hf Hf O O O O O O O O O O O Hf O O O O O O O O O O O O O O Hf Hf Hf O O O O O Hf Hf Hf O O O O O Hf Hf Hf Hf Hf Hf O Hf O Hf Hf O O O O O Hf Hf O O Hf O O O O O Sn O Sn O Zr O O O O Zr O O O O Zr O O Zr Sn O O Sn", "tags": "011010011110010011100101011000111100001111111011100001110000000000111001221111211121211221222121121212211212212121211212122122221122111121222112111111111111111111111111", "positions_angstrom": [[1.5, 6.109, 8.467], [6.857, 9.66, 13.609], [5.75, 7.407, 11.283], [9.453, 1.032, 5.14], [1.275, 8.523, 9.458], [4.208, 8.184, 6.146], [9.647, 2.476, 5.935], [8.521, 6.186, 14.232], [2.156, 9.069, 10.736], [3.669, 9.497, 10.34], [7.262, 4.154, 9.405], [3.072, 6.487, 8.334], [7.533, 4.379, 7.837], [7.973, 1.321, 14.587], [8.498, 3.562, 5.522], [2.8, 2.696, 7.46], [2.198, 1.672, 9.747], [1.21, 4.907, 11.322], [4.444, 5.095, 11.79], [9.347, 2.106, 7.498], [7.524, 4.675, 6.25], [6.695, 0.264, 14.805], [7.769, 8.031, 7.579], [2.215, 2.444, 12.423], [6.704, 9.218, 7.609], [0.395, 7.272, 8.784], [4.069, 0.375, 17.315], [3.265, 4.152, 5.375], [8.193, 6.123, 5.866], [9.105, 8.671, 5.339], [1.512, 1.509, 11.233], [8.567, 4.271, 10.348], [8.699, 0.678, 9.665], [4.012, 1.241, 15.974], [9.963, 10.041, 5.652], [0.976, 9.902, 5.132], [5.645, 8.907, 6.424], [2.952, 1.328, 8.324], [6.056, 0.335, 10.616], [2.516, 0.839, 15.213], [5.059, 6.085, 10.655], [1.26, 10.155, 15.0], [7.341, 1.314, 10.395], [2.725, 7.856, 13.468], [9.804, 6.914, 9.905], [2.338, 2.895, 5.903], [4.475, 8.395, 18.248], [3.772, 6.581, 9.788], [6.131, 5.232, 9.809], [3.351, 7.867, 7.499], [0.69, 3.065, 5.771], [9.98, 10.101, 7.274], [4.397, 5.188, 6.014], [4.963, 10.144, 9.653], [5.807, 8.997, 8.923], [3.946, 2.791, 16.442], [5.934, 4.643, 5.81], [2.359, 10.478, 5.748], [3.961, 5.355, 7.582], [3.424, 9.337, 5.326], [2.252, 0.192, 7.38], [2.692, 1.472, 5.153], [4.458, 0.77, 8.588], [8.807, 7.499, 6.472], [10.143, 7.243, 7.336], [4.354, 6.725, 5.399], [2.222, 7.957, 11.914], [7.695, 1.678, 11.917], [6.791, 2.61, 9.594], [9.003, 0.622, 8.056], [7.481, 0.161, 7.626], [1.55, 10.388, 11.457], [4.01, 4.957, 23.439], [5.16, 3.206, 23.864], [8.349, 8.465, 19.82], [5.522, 3.368, 17.776], [0.264, 3.214, 18.468], [0.421, 6.622, 18.426], [10.41, 3.216, 23.868], [4.094, 10.308, 19.914], [6.968, 8.601, 18.391], [1.624, 3.178, 20.243], [2.718, 3.214, 23.814], [9.527, 8.22, 17.933], [5.481, 4.957, 22.05], [6.895, 3.246, 20.253], [1.65, 6.621, 20.149], [5.48, 8.459, 22.047], [10.407, 10.215, 23.862], [5.685, 6.725, 18.367], [7.965, 10.213, 23.813], [8.007, 8.463, 21.856], [5.481, 1.46, 22.045], [4.184, 6.566, 19.916], [2.716, 10.21, 23.81], [1.624, 8.407, 18.346], [6.901, 6.744, 20.14], [2.76, 1.466, 21.855], [1.382, 1.422, 18.326], [2.758, 8.464, 21.85], [6.974, 10.029, 16.226], [5.157, 10.209, 23.86], [5.155, 6.707, 23.862], [9.653, 4.98, 18.185], [8.517, 3.095, 15.83], [1.346, 10.216, 22.337], [2.843, 1.432, 19.766], [8.009, 4.962, 21.858], [10.406, 6.712, 23.864], [9.314, 10.353, 19.484], [7.964, 6.716, 23.813], [6.648, 3.164, 16.176], [6.599, 3.21, 22.338], [7.994, 1.599, 19.682], [1.349, 3.216, 22.339], [6.552, 6.997, 16.529], [9.434, 6.737, 19.983], [8.01, 1.465, 21.857], [6.886, 10.26, 20.242], [7.967, 3.213, 23.814], [3.098, 4.877, 19.776], [4.008, 8.458, 23.436], [9.258, 8.462, 23.441], [8.236, 4.946, 19.746], [6.595, 6.709, 22.338], [9.262, 4.962, 23.442], [2.714, 6.714, 23.806], [4.013, 1.459, 23.438], [9.396, 3.134, 19.972], [1.32, 2.505, 14.559], [6.597, 10.211, 22.338], [0.23, 8.464, 22.051], [0.946, 3.36, 16.324], [9.117, 2.245, 17.58], [2.63, 3.955, 14.455], [1.791, 8.79, 14.416], [9.262, 1.465, 23.442], [3.07, 8.386, 19.748], [0.232, 1.468, 22.051], [2.759, 4.959, 21.853], [1.344, 6.713, 22.334], [1.271, 6.396, 16.517], [6.392, 1.506, 18.358], [0.23, 4.963, 22.049], [8.946, 7.601, 14.907], [5.2, 0.919, 14.896], [6.004, 7.949, 13.126], [8.619, 4.989, 15.303], [9.3, 1.469, 12.937], [6.99, 6.377, 13.665], [0.467, 10.059, 18.356], [4.209, 5.222, 17.621], [4.219, 8.429, 13.712], [2.636, 6.298, 13.828], [9.916, 2.967, 14.095], [2.463, 4.944, 16.346], [4.077, 3.071, 19.372], [0.421, 0.578, 13.928], [0.406, 10.096, 16.328], [10.45, 1.898, 11.371], [2.698, 4.673, 12.534], [6.749, 4.904, 18.336], [9.507, 5.915, 12.977], [7.979, 8.275, 16.493], [9.86, 5.441, 11.16], [1.719, 4.763, 18.329], [1.597, 10.173, 20.206], [5.565, 10.144, 18.505]]}, "structure_after_r2SCAN": {"cell_angstrom": [10.5, 10.5, 29.0], "elements": "O O O O O Si Si Si Si O Si Si O O O O O O O O Si Si O O Si Si O O O O Si O O Si Si O O Si O O Si Si Si Si O Si O O O O O O Si Si O O O Si O O O O O Si O O O O O Si O O Hf O Hf Hf Hf Hf O O O O O O O O O O O Hf O O O O O O O O O O O O O O Hf Hf Hf O O O O O Hf Hf Hf O O O O O Hf Hf Hf Hf Hf Hf O Hf O Hf Hf O O O O O Hf Hf O O Hf O O O O O Sn O Sn O Zr O O O O Zr O O O O Zr O O Zr Sn O O Sn", "tags": "011010011110010011100101011000111100001111111011100001110000000000111001221111211121211221222121121212211212212121211212122122221122111121222112111111111111111111111111", "positions_angstrom": [[1.5, 6.109, 8.467], [6.911, 9.373, 13.541], [5.803, 7.303, 11.252], [9.453, 1.032, 5.14], [1.281, 8.509, 9.418], [4.208, 8.184, 6.146], [9.647, 2.476, 5.935], [8.542, 5.795, 14.194], [2.176, 9.013, 10.699], [3.679, 9.499, 10.34], [7.274, 4.104, 9.394], [3.072, 6.487, 8.334], [7.533, 4.379, 7.837], [8.066, 0.983, 14.606], [8.498, 3.562, 5.522], [2.8, 2.696, 7.46], [2.193, 1.638, 9.747], [1.301, 4.619, 11.221], [4.458, 5.015, 11.775], [9.347, 2.106, 7.498], [7.524, 4.675, 6.25], [6.817, -0.115, 14.822], [7.769, 8.031, 7.579], [2.285, 2.215, 12.45], [6.704, 9.218, 7.609], [0.392, 7.253, 8.789], [4.222, -0.138, 17.351], [3.265, 4.152, 5.375], [8.193, 6.123, 5.866], [9.105, 8.671, 5.339], [1.519, 1.406, 11.221], [8.61, 4.215, 10.276], [8.726, 0.648, 9.669], [4.13, 0.798, 16.058], [9.963, 10.041, 5.652], [0.976, 9.902, 5.132], [5.645, 8.907, 6.424], [2.952, 1.328, 8.324], [6.069, 0.326, 10.631], [2.624, 0.48, 15.267], [5.058, 6.006, 10.632], [1.329, 9.842, 15.027], [7.379, 1.278, 10.432], [2.723, 7.592, 13.38], [9.879, 6.835, 9.969], [2.338, 2.895, 5.903], [4.636, 7.893, 18.348], [3.784, 6.557, 9.782], [6.113, 5.146, 9.783], [3.351, 7.867, 7.499], [0.69, 3.065, 5.771], [9.98, 10.101, 7.274], [4.397, 5.188, 6.014], [4.976, 10.15, 9.659], [5.815, 9.001, 8.926], [4.077, 2.332, 16.58], [5.934, 4.643, 5.81], [2.359, 10.478, 5.748], [3.961, 5.355, 7.582], [3.424, 9.337, 5.326], [2.252, 0.192, 7.38], [2.692, 1.472, 5.153], [4.458, 0.77, 8.588], [8.807, 7.499, 6.472], [10.143, 7.243, 7.336], [4.354, 6.725, 5.399], [2.272, 7.884, 11.843], [7.777, 1.59, 11.961], [6.821, 2.563, 9.619], [9.003, 0.622, 8.056], [7.481, 0.161, 7.626], [1.496, 10.292, 11.41], [4.186, 4.436, 23.515], [5.336, 2.685, 23.94], [8.509, 7.952, 19.883], [5.716, 2.868, 17.946], [0.433, 2.7, 18.513], [0.61, 6.116, 18.471], [10.586, 2.695, 23.944], [4.247, 9.811, 19.991], [7.135, 8.151, 18.442], [1.781, 2.655, 20.323], [2.894, 2.692, 23.891], [9.691, 7.712, 17.982], [5.656, 4.436, 22.126], [7.041, 2.722, 20.298], [1.825, 6.117, 20.216], [5.655, 7.938, 22.123], [10.582, 9.694, 23.939], [5.858, 6.227, 18.453], [8.14, 9.692, 23.889], [8.182, 7.942, 21.932], [5.657, 0.939, 22.121], [4.352, 6.065, 20.019], [2.891, 9.689, 23.886], [1.786, 7.913, 18.411], [7.079, 6.264, 20.201], [2.935, 0.944, 21.931], [1.532, 0.908, 18.395], [2.933, 7.943, 21.927], [7.151, 9.558, 16.174], [5.333, 9.688, 23.936], [5.331, 6.186, 23.938], [9.826, 4.478, 18.225], [8.607, 2.719, 15.896], [1.521, 9.694, 22.413], [2.978, 0.923, 19.851], [8.184, 4.44, 21.934], [10.582, 6.191, 23.94], [9.472, 9.85, 19.539], [8.139, 6.195, 23.889], [6.754, 2.673, 16.295], [6.775, 2.688, 22.414], [8.158, 1.07, 19.772], [1.524, 2.695, 22.415], [6.706, 6.514, 16.615], [9.609, 6.227, 20.042], [8.186, 0.944, 21.933], [7.044, 9.744, 20.325], [8.143, 2.692, 23.891], [3.274, 4.37, 19.872], [4.184, 7.937, 23.512], [9.434, 7.941, 23.517], [8.438, 4.44, 19.817], [6.77, 6.188, 22.415], [9.437, 4.441, 23.518], [2.89, 6.193, 23.882], [4.189, 0.938, 23.515], [9.556, 2.618, 20.021], [1.48, 2.188, 14.574], [6.772, 9.69, 22.414], [0.405, 7.943, 22.127], [1.176, 2.888, 16.404], [9.283, 1.802, 17.581], [2.76, 3.698, 14.494], [1.836, 8.5, 14.383], [9.438, 0.944, 23.518], [3.218, 7.874, 19.83], [0.407, 0.947, 22.128], [2.935, 4.438, 21.929], [1.52, 6.192, 22.411], [1.534, 5.892, 16.612], [6.569, 0.965, 18.428], [0.405, 4.442, 22.125], [8.998, 7.201, 14.88], [5.314, 0.516, 14.966], [6.062, 7.653, 13.132], [8.596, 4.603, 15.276], [9.378, 1.261, 12.976], [7.014, 6.045, 13.628], [0.616, 9.546, 18.397], [4.416, 4.695, 17.793], [4.253, 7.974, 13.746], [2.423, 6.044, 13.606], [10.056, 2.66, 14.21], [2.701, 4.406, 16.487], [4.231, 2.54, 19.48], [0.493, 0.292, 13.979], [0.514, 9.685, 16.373], [10.475, 1.838, 11.426], [2.753, 4.423, 12.515], [6.955, 4.414, 18.424], [9.529, 5.488, 12.948], [8.124, 7.811, 16.534], [9.986, 5.256, 11.106], [1.883, 4.254, 18.439], [1.747, 9.655, 20.275], [5.7, 9.645, 18.588]]}, "run_times": ["melt and quench of 2 cells with the learned potential PET-MAD, 64 runs (168 atoms): 2,034 to 7,077 s each on 4 vCPUs (AMD EPYC, Intel Xeon).", "r²SCAN relaxation, 127 runs (168 atoms): 129 to 1,223 s each on 16 vCPUs (AMD EPYC, Intel Xeon).", "HSE06 single point, 4 runs (168 atoms): 592 to 696 s each on 16 vCPUs (AMD EPYC, Intel Xeon)."]}